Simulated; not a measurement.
{"formula": "BaSn3S4", "space_group": "Pm", "property": "second-order optical susceptibility", "method": {"name": "r²SCAN perturbation theory to third order, for the electrons at low frequency with the ions held, on the structure from r²SCAN+rVV10", "program": "The DFT code, with our own scripts for the figures over directions", "known_error": "In our tests on CdTe, ZnGeP₂, GaAs and ZnO, whose gaps in r²SCAN are under 1.5 eV, the largest entries were 1.2, 1.2, 1.35 and 3.2 times those measured with infrared light (ZnO's by Zu et al., arXiv:2304.14532), and a smaller entry was far rougher."}, "notes": ["The response has local fields but no excitons, and keeps r²SCAN's own gap, which is about 1.3 eV on its k-mesh, though a mesh can miss the band edges.", "d is half of χ⁽²⁾, in Voigt's notation with x along a, y along b and z normal to both. Symmetry, and Kleinman's at low frequency, gives the entries that aren't listed, and all change sign in the inverted crystal.", "A powder's d is Kurtz and Perry's root mean square over orientations, which ignores phase matching. The largest d is a size, without its sign.", "Where a cation has a lone pair, as Pb, Bi and Sn can, r²SCAN can greatly overstate the polar distortion, as it did in PbTiO₃ and Sn₂P₂S₆.", "The values leave out spin–orbit coupling."], "caution": "The crystal's structure or ground state is in some doubt; see the notes after the results.", "structure": {"cell": {"a": 4.485, "b": 4.088, "c": 11.506, "beta": 91.36}, "sites": [["Ba", "1a", 0, 0, 0], ["Sn", "1a", 0.2114, 0, 0.5109], ["Sn", "1b", 0.5421, 0.5, 0.7192], ["Sn", "1b", 0.7378, 0.5, 0.2432], ["S", "1a", 0.3734, 0, 0.2508], ["S", "1a", 0.92, 0, 0.7242], ["S", "1b", 0.4952, 0.5, 0.9392], ["S", "1b", 0.8496, 0.5, 0.4585]], "relaxed_in": "r²SCAN+rVV10", "starting_structure": "a calculated one from the Materials Project"}, "values": {"powder_d_pm_per_V": 33.0, "largest_d_with_pump_and_harmonic_polarised_alike_pm_per_V": 52.4, "light_polarised_for_that_d": "at θ = 74° from z and φ = 53° from x", "d_pm_per_V": {"d33": -37.6, "d12": 34.5, "d32": 22.4, "d11": 22.0, "d31": 8.24, "d13": 3.52}, "refractive_indices_for_light_polarised": {"at θ = 19° from z and φ = 180° from x": 2.954, "at θ = 71° from z and φ = 0° from x": 3.094, "along b": 3.306}, "miller_ratio_pm_per_V": 0.049}, "ground_state": {"method": "r²SCAN+rVV10", "program": "dft", "energy_above_hull_meV_per_atom": 43, "magnetic_order": "none"}, "notes_on_the_results": {"notes": ["Miller's ratio is the powder's d over the cube of the mean linear susceptibility. The run bounds its own numerical error at 0.26 pm/V in an entry of d.", "The remaining notes are on the crystal's structure and ground state.", "At its size, the gap in r²SCAN+rVV10 is typically 20 to 40% too narrow, by our tests, and can be under half the real one."]}, "run_times": {"this_property": ["r²SCAN DFPT Raman tensors and χ⁽²⁾ with their ground state (8 atoms, 60 k-points, 528-point k-mesh for the density and further k-points of its own for the field's response): 13 min on 16 vCPUs (Intel Xeon)."]}}